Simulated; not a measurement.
{"material": "ScRe₂ on ZnO(0001)", "family": "contacts to zinc oxide and gallium oxide", "design": {"semiconductor": "ZnO", "face": "(0001)", "contact": "ScRe2"}, "name": "ScRe₂ on ZnO(0001)", "semiconductor": "ZnO", "semiconductor_face": "(0001)", "contact": "ScRe2", "contact_structure": "relaxed from COD 1522214", "contact_space_group": "P6_3/mmc", "spin": "none, so any magnetic order is left out", "terminating_element": null, "segregated_element": null, "method": "Periodic cells of alternating semiconductor and contact, each with two interfaces and its own orientation of the contact, which takes the strain. The learned potential PET-MAD chose each cell's endings and arrangement. Our DFT code then relaxed all but the semiconductor's middle in r²SCAN (PAW, 480 eV). A barrier joins r²SCAN's Fermi level to the bulk's HSE06 band edges through the electrostatic potential in that middle, with spin–orbit coupling in the valence edge. It is the named face's, and the interface energy is the mean of that face's and the opposite one's. The interface energy is against the bulk semiconductor and the strained contact, whose strain energy is the learned potential's, at the chemical potentials given, which are in the middle of any range that is left free, and against the pure element for any added atoms. That with no reservoir has each cell at the potentials that favour it least, of those that the two crystals allow. A relaxation has settled once its forces are under 0.12 eV/Å and the next step promises under 0.03 eV, or once they are under 0.35 eV/Å and two steps have gained under 0.03 eV.", "check_against_measurements": {"summary": "This method failed its comparison with measurements on such contacts. Against published electron barriers of 28 contacts on ZnO and β-Ga₂O₃, it was 0.57 eV off (root mean square), and 0.28 eV too low on average. The difference between two contacts was 0.75 eV off, which is worse than the 0.25 eV of predicting none, as it makes barriers vary with the metal far more than measured ones do. Compounds and interface energies are unchecked. That comparison came before the search was made to favour stoichiometric faces, and a rerun of most of its cases was still worse than predicting none. The calculated gaps of ZnO and β-Ga₂O₃ are only 2.50 and 4.19 eV, against a measured 3.35 (as quoted in Allen's thesis, University of Canterbury, 2008) and 4.88 (as quoted by Mock et al., Physical Review B 96, 245205, 2017), so hole barriers are probably too low. So these values are this method's, and aren't known to be a real contact's.", "properties": {}}, "notes": ["on this polar face the barrier is rough, as the potential's slope in the semiconductor's middle is followed in a straight line to the face", "every interface is clean and at 0 K; the search lets the outer 3 to 4 Å of each crystal mix, which for a reactive metal can take up most or all of the contact, as that may be only 11 Å thick", "the search is short and can miss the lowest arrangement, and the barriers have no image lowering or band bending", "the k-mesh is shifted to leave out the zone's centre, so states at a band's very edge aren't sampled; a negative barrier means that the Fermi level lies in the band, and its size is rough", "VASP supplied the band edges' small steps from the k-mesh to the true extrema, and the spin–orbit shift", "in choosing the cells, any more or less O than a stoichiometric face has was priced at whichever end of the semiconductor's range of chemical potentials favours it least", "the search could add or remove outer atoms, so the element that meets the contact needn't be the one that usually ends this face"], "caution": "Some of these results are doubtful; see the notes after them.", "electron_barrier_eV": -1.07, "hole_barrier_eV": 3.57, "hse06_band_gap_eV": 2.5, "interface_energy_J_per_m2": -4.19, "interface_energy_with_no_reservoir_J_per_m2": -1.49, "values_are": "means over the cells", "cells_without_a_result": 0, "barrier_standard_error_eV": 0.27, "barrier_standard_error_is": "from the 0.27 eV by which such a contact's cells usually scatter", "chemical_potentials_against_the_elements_eV": {"Zn": -1.64, "O": -1.64, "Sc": -0.59, "Re": -0.3}, "cells": [{"contact_face": "(0001)", "contact_strains_percent": [6.6, 6.6], "area_angstrom2": 27.3, "formula": "O31Re17Sc13Zn27", "electron_barrier_eV": -1.07, "hole_barrier_eV": 3.57, "interface_energy_J_per_m2": -4.19, "rough_electron_barrier_at_the_opposite_face_eV": 0.35, "depth_of_the_deepest_atom_whose_bonding_differs_from_the_bulks_angstrom": 5.1, "k_mesh": [6, 6, 1], "largest_force_eV_per_angstrom": 0.117, "relaxation_settled": true, "thickest_mixed_layer_angstrom": 1.6, "contact_atoms": 30, "contact_atoms_over_3.6_angstrom_from_the_semiconductors": 17, "structure_from_the_learned_potential": {"lattice_angstrom": [[0.0, 5.61, 0.0], [-4.858, -2.805, 0.0], [0.793, 0.07, 47.455]], "species": ["Re", "Re", "Re", "Re", "Sc", "Sc", "O", "O", "O", "Sc", "O", "Zn", "Zn", "Zn", "O", "O", "O", "Zn", "Zn", "Zn", "O", "O", "O", "Zn", "Zn", "Zn", "O", "O", "O", "Zn", "Zn", "Zn", "O", "O", "O", "Zn", "Zn", "Zn", "O", "O", "O", "Zn", "Zn", "Zn", "O", "O", "O", "Zn", "Zn", "Zn", "Zn", "Zn", "Zn", "O", "O", "O", "Zn", "Zn", "Zn", "O", "O", "O", "Sc", "Sc", "O", "O", "O", "Sc", "Re", "Sc", "Re", "Re", "Re", "Sc", "Re", "Sc", "Re", "Re", "Re", "Sc", "Re", "Sc", "Re", "Re", "Re", "Sc", "Re", "Sc"], "cartesian_positions_angstrom": [[-3.393, 2.332, -17.212], [-0.833, 3.762, -17.191], [-3.346, -0.355, -17.163], [-2.421, 3.819, -15.379], [-0.818, 0.94, -15.115], [-4.023, 0.998, -14.687], [-2.382, 1.906, -13.92], [-0.916, 4.663, -13.864], [0.253, 2.107, -13.701], [-1.246, 2.983, -12.738], [-1.612, 2.734, -10.752], [-3.045, 1.483, -10.158], [-4.64, -0.386, -10.032], [-2.226, -1.057, -10.057], [-1.636, 4.656, -8.187], [-4.859, -0.907, -8.165], [-3.209, 1.861, -8.197], [0.006, 5.602, -7.589], [-1.627, 2.799, -7.474], [-3.226, 0.013, -7.43], [-3.238, 0.001, -5.507], [-0.0, -0.0, -5.61], [-1.62, 2.807, -5.534], [-0.007, 1.848, -4.892], [-1.598, 4.68, -4.89], [-3.255, 1.886, -4.889], [0.0, 1.87, -2.929], [-1.619, 4.675, -2.929], [-3.239, 1.87, -2.929], [-3.239, 0.0, -2.296], [0.0, 0.0, -2.296], [-1.619, 2.805, -2.296], [-3.239, 0.0, -0.316], [0.0, 0.0, -0.316], [-1.619, 2.805, -0.316], [0.0, 1.87, 0.316], [-1.619, 4.675, 0.316], [-3.239, 1.87, 0.316], [0.0, 1.87, 2.296], [-1.619, 4.675, 2.296], [-3.239, 1.87, 2.296], [-3.239, 0.0, 2.929], [0.0, 0.0, 2.929], [-1.619, 2.805, 2.929], [-3.256, -0.012, 4.924], [-0.009, 0.029, 4.925], [-1.599, 2.783, 4.948], [0.024, 1.86, 5.643], [-1.62, 4.678, 5.495], [-3.263, 1.865, 5.491], [-0.072, 0.179, 7.942], [-3.49, -0.142, 7.893], [-1.451, 2.624, 7.679], [-3.28, 1.88, 7.517], [-1.646, -1.003, 7.517], [1.472, 2.76, 9.8], [-4.187, 4.058, 10.835], [-1.616, 5.6, 10.747], [0.616, 4.24, 10.834], [-2.43, 4.234, 11.992], [-2.606, 1.359, 12.015], [-0.032, 2.672, 12.119], [-3.253, 5.534, 13.35], [-1.752, 2.734, 13.128], [-3.088, 3.728, 14.54], [-1.97, 1.026, 14.663], [-4.808, 0.336, 14.855], [-0.088, 6.773, 15.53], [-1.707, 3.836, 16.25], [-3.297, 1.008, 16.378], [-0.858, 5.306, 18.028], [-3.41, 3.856, 18.069], [-0.894, 2.385, 18.096], [-3.345, 1.041, 19.601], [-1.727, 3.856, 20.088], [-0.103, 6.657, 20.636], [-2.564, 2.404, 22.148], [-0.054, 3.86, 22.148], [-2.555, 5.297, 22.144], [-0.107, 6.66, 23.695], [-1.725, 3.848, 24.186], [-3.344, 1.045, 24.652], [-0.883, 2.396, 26.212], [-3.412, 3.85, 26.212], [-0.886, 5.299, 26.219], [-3.339, 1.048, 27.707], [-1.729, 3.854, 28.266], [-0.11, 6.661, 28.832]]}, "structure_relaxed_in_r2scan": {"lattice_angstrom": [[0.0, 5.61, 0.0], [-4.858, -2.805, 0.0], [0.835, 0.026, 47.387]], "species": ["Re", "Re", "Re", "Re", "Sc", "Sc", "O", "O", "O", "Sc", "O", "Zn", "Zn", "Zn", "O", "O", "O", "Zn", "Zn", "Zn", "O", "O", "O", "Zn", "Zn", "Zn", "O", "O", "O", "Zn", "Zn", "Zn", "O", "O", "O", "Zn", "Zn", "Zn", "O", "O", "O", "Zn", "Zn", "Zn", "O", "O", "O", "Zn", "Zn", "Zn", "Zn", "Zn", "Zn", "O", "O", "O", "Zn", "Zn", "Zn", "O", "O", "O", "Sc", "Sc", "O", "O", "O", "Sc", "Re", "Sc", "Re", "Re", "Re", "Sc", "Re", "Sc", "Re", "Re", "Re", "Sc", "Re", "Sc", "Re", "Re", "Re", "Sc", "Re", "Sc"], "cartesian_positions_angstrom": [[-3.424, 2.369, -17.172], [-0.86, 3.834, -17.142], [-3.375, -0.309, -17.136], [-2.423, 3.901, -15.3], [-0.832, 1.016, -15.172], [-4.034, 1.043, -14.644], [-2.403, 2.044, -13.97], [-0.974, 4.633, -13.87], [0.254, 2.113, -13.714], [-1.218, 2.954, -12.67], [-1.534, 2.583, -10.715], [-3.336, 1.705, -10.18], [-4.546, -0.59, -10.064], [-2.135, -1.173, -10.03], [-1.623, 4.637, -8.146], [-4.831, -0.932, -8.132], [-3.21, 1.849, -8.165], [0.015, 5.59, -7.586], [-1.605, 2.766, -7.498], [-3.213, 0.005, -7.458], [-3.23, -0.003, -5.506], [0.004, -0.007, -5.584], [-1.613, 2.796, -5.53], [0.004, 1.848, -4.908], [-1.598, 4.67, -4.907], [-3.245, 1.878, -4.905], [0.0, 1.87, -2.929], [-1.619, 4.675, -2.929], [-3.239, 1.87, -2.929], [-3.239, 0.0, -2.296], [0.0, 0.0, -2.296], [-1.619, 2.805, -2.296], [-3.239, 0.0, -0.316], [0.0, 0.0, -0.316], [-1.619, 2.805, -0.316], [0.0, 1.87, 0.316], [-1.619, 4.675, 0.316], [-3.239, 1.87, 0.316], [0.0, 1.87, 2.296], [-1.619, 4.675, 2.296], [-3.239, 1.87, 2.296], [-3.239, 0.0, 2.929], [0.0, 0.0, 2.929], [-1.619, 2.805, 2.929], [-3.245, -0.001, 4.922], [-0.015, 0.036, 4.929], [-1.592, 2.776, 4.95], [0.035, 1.873, 5.641], [-1.62, 4.666, 5.504], [-3.264, 1.878, 5.499], [-0.122, 0.243, 7.918], [-3.415, -0.095, 7.898], [-1.503, 2.602, 7.794], [-3.36, 1.926, 7.516], [-1.62, -1.033, 7.523], [1.471, 2.735, 9.801], [-4.162, 4.027, 10.858], [-1.622, 5.616, 10.787], [0.613, 4.206, 10.878], [-2.404, 4.225, 12.009], [-2.607, 1.355, 12.023], [-0.039, 2.64, 12.085], [-3.272, 5.519, 13.364], [-1.733, 2.714, 13.184], [-3.076, 3.737, 14.565], [-2.006, 1.007, 14.655], [-4.903, 0.287, 14.777], [-0.093, 6.75, 15.543], [-1.624, 3.86, 16.227], [-3.247, 1.03, 16.407], [-0.843, 5.301, 18.026], [-3.437, 3.868, 18.065], [-0.873, 2.432, 18.066], [-3.341, 1.059, 19.588], [-1.735, 3.867, 20.092], [-0.102, 6.667, 20.633], [-2.588, 2.391, 22.135], [-0.04, 3.856, 22.136], [-2.577, 5.307, 22.139], [-0.111, 6.66, 23.68], [-1.729, 3.852, 24.161], [-3.347, 1.044, 24.641], [-0.888, 2.39, 26.182], [-3.417, 3.847, 26.181], [-0.867, 5.328, 26.187], [-3.337, 1.062, 27.681], [-1.732, 3.859, 28.234], [-0.101, 6.666, 28.779]]}}], "notes_on_the_results": {"notes": ["in cell 1 one or more of the contact's atoms have at least four O neighbours, as in their oxide, which the mixed layer's thickness can miss; the barrier is that of this reacted interface", "in cell 1 the two interfaces together hold much more O than the semiconductor's formula gives, as the search could add and remove atoms; a real contact with less O to draw on could have another barrier", "at electron barriers under 0.37 eV the Fermi level is inside r²SCAN's own conduction band, whose electrons may hold the barrier up", "in its cell the two crystals have mixed, so the interface isn't abrupt: the barrier there is that of the mixed layer found, and not of the contact's own crystal and face, and the interface energy includes the heat of that reaction, as far as this thin cell and short search let it go", "the search could add or remove atoms at the chemical potentials given, as if from a reservoir, and the interface energy includes what that gained; had the two crystals been their only source, with pure elements left over, the same cells would give −1.49 J/m², or less if those elements reacted in turn"]}, "run_times": ["structure search with the learned potential PET-MAD, 2 runs (88 to 186 atoms): 385 to 942 s each on 16 vCPUs (AMD EPYC, Intel Xeon).", "r²SCAN relaxation in our DFT code (88 atoms): 219 s on 16 vCPUs (Intel Xeon).", "r²SCAN single point in our DFT code (88 atoms): 478 s on 16 vCPUs (Intel Xeon)."]}